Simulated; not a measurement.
{"step": "SiH2Cl2* → SiH2Cl* + Cl*", "covered_by": "CO*, 4 in the cell, or 3.0 a nm²", "face": "Mo₃Si(110)", "about": "Part of a network of reactions for the thermal atomic layer deposition of Mo3Si on itself. The slab was cut from the crystal at rev-vdW-DF2's lattice (a = 4.891 Å), and is 6.7 Å thick, with its lowest 44% of atoms held and Si outermost. In rev-vdW-DF2 it had the lowest surface energy of 15 endings of 5 low-index faces that aren't polar, each in its smallest cell, at chemical potentials midway between those of the film's equilibria with its two neighbouring solids. In rev-vdW-DF2's tests of this slab with Cl, CO and an adatom, a finer k-mesh than the energies' moved an energy of adsorption by up to 0.008 eV (0.5%), a wider cell (where the site was the same) by 0.005 eV (0.3%), and more held layers by 0.05 eV (3.1%), where the percentages are of those energies' mean size.", "method": "Plane-wave PAW DFT in our DFT code. rev-vdW-DF2 made the structures and vibrations, from starts that learned potentials proposed, and r²SCAN+rVV10, optB88-vdW and RPBE are single points on those structures. optB88-vdW is close kin to rev-vdW-DF2, so their agreement shows little. RPBE has no dispersion, so it binds large fragments too weakly, to the slab and to each other. A star marks what is adsorbed. Energies are electronic, with no zero-point energy unless they say so. PET-MAD ran with D3 dispersion. The slab is Mo48Si24, with its lowest 32 atoms held, in a cell of 1.35 nm² by 22.5 Å, with a dipole correction. Its k-mesh is 2×2 shifted for structures and 3×3 shifted for energies, which are extrapolated from a Gaussian smearing of 0.2 eV. Each energy had a search for lower electronic states. rev-vdW-DF2's also tested for a magnet, and the other methods have spin only where it found one. In a bond or a structure the slab's atoms are marked (s) and the layer's (l), and z is from the slab's highest atom under the layer alone. Atoms count as bonded within 1.22 times the sum of their covalent radii plus 0.1 Å, and hollows of different stacking aren't told apart. Wavenumbers are with the slab held still, so by the reduced mass the stretch of a bond to one of its atoms is too low, by up to about half where that atom is much the lighter. The layer is held still too, so the stretch of a heavy atom's bond to one of its light atoms can be several times too low. The layer's copies are spectators, and whatever the equation names is added to them. Every structure has that same count, which stay whole on the slab but are arranged anew, and its energy is taken against the layer alone, as its own search arranged it, which needn't be the lowest way. What is added can squeeze the spectators into the rest of a small cell, which can cost more than on a wide face at this coverage. Only a metal atom that is added, bare or in a complex, may bond to spectators, and not if one of its ligands is their like. Any other bond to one counts as another species, and so as another step. Whether such a layer would form, or last at a process's temperature, isn't tested here. Each reactant and product is at its lowest found, in a cell of its own with the whole layer. But SiH2Cl2* was sought by landing the free molecule, so a lower form may lie behind a barrier. A path may pass through such a form, and the values still count from the given one.", "the_layer_alone_in_rev-vdW-DF2": {"copies_by_their_bonds": {"C to 1 Mo": 4}}, "search": "The learned potential PET-MAD began 18 scans and 40 guesses with the bonds half made, tried tops in 64 further arrangements of the spectators, and refined the lowest. DFT tried 3 of its lowest paths, and a lower one may exist. Moves between sites, of the spectators too, are taken to be faster than the step.", "known_errors": ["Against 15 barriers of small molecules on Ru, Rh, Ir and NiAl, derived from measurements (three are those of functionals that match molecular beams, one of them RPBE), the mean absolute error was 0.41 eV (46% of the mean size) in rev-vdW-DF2, 0.50 (55%) in r²SCAN+rVV10, 0.35 (39%) in optB88-vdW and 0.16 (18%) in RPBE. On average rev-vdW-DF2 put the 7 from the gas 0.56 eV (77%) too low, the 5 splittings on the surface 0.29 eV (31%) too low and the 3 recombinations 0.28 eV (22%) too high. In rev-vdW-DF2, 29 differences between them of over 0.2 eV (0.87 on average) were 58% off, and 86% had the right sign. So rev-vdW-DF2 missed our pass mark (0.2 eV and 25%, with differences under 50% off and 85% right in sign). RPBE met it. Trends between faces are barely tested. No measured case had a halogen, a precursor or a large ligand, or was on Mo or a silicide.", "That check is of clean faces. Among spectators only two values were checked, water's binding among O on Ru and CO's barrier to burning among O on Rh (with 0.44 of a layer, against the measured 0.5), and the mean absolute error was 0.18 eV (20% of the mean size) in rev-vdW-DF2, 0.33 (37%) in r²SCAN+rVV10, 0.18 (21%) in optB88-vdW and 0.27 (30%) in RPBE. These are too few for a pass.", "A lower arrangement may exist. A fragment that is no step's reactant has seldom had such a start.", "Of 161 random states and tops on covered faces, a search twice as long from another seed found one lower by over 0.1 eV for 29 (18%), by 1.12 eV at most, and only a higher one for 25. It found one for 1 of the 2 that had none.", "In 14 random cases with no spin in the narrower cells, VASP's r²SCAN+rVV10 gave the saddles' heights over their two ends within 0.008 eV of this program's on average (1.0% of their mean size), and 0.04 eV at worst."], "outcome": "The top is a saddle that was converged on DFT's forces, with a negative curvature along its mode. DFT relaxations from its two sides gave the structures before and after it. Those could stop at 0.05 eV/Å, so either may be a shelf and no true minimum.", "top_above_the_reactants_eV": {"covered": {"rev-vdW-DF2": 0.32, "r²SCAN+rVV10": 0.31, "optB88-vdW": 0.35, "RPBE": 0.38, "range": "0.07 eV, 21% of their mean size (0.04 eV without RPBE)"}, "clean": {"rev-vdW-DF2": 0.31, "r²SCAN+rVV10": 0.32, "optB88-vdW": 0.33, "RPBE": 0.35}}, "top_above_the_free_molecule_eV": {"covered": {"rev-vdW-DF2": -1.14, "r²SCAN+rVV10": -1.24, "optB88-vdW": -1.0, "RPBE": -0.27, "range": "0.97 eV, 106% of their mean size (0.24 eV without RPBE)", "signs": "agree"}, "clean": {"rev-vdW-DF2": -1.25, "r²SCAN+rVV10": -1.35, "optB88-vdW": -1.11, "RPBE": -0.42}}, "top_above_the_products_eV": {"covered": {"rev-vdW-DF2": 0.36, "r²SCAN+rVV10": 0.27, "optB88-vdW": 0.44, "RPBE": 0.25, "range": "0.19 eV, 58% of their mean size (0.17 eV without RPBE)"}, "clean": {"rev-vdW-DF2": 0.21, "r²SCAN+rVV10": 0.09, "optB88-vdW": 0.29, "RPBE": 0.18}}, "reaction_energy_eV": {"covered": {"rev-vdW-DF2": -0.04, "r²SCAN+rVV10": 0.04, "optB88-vdW": -0.1, "RPBE": 0.12, "range": "0.22 eV, of values near zero (0.14 eV without RPBE)", "signs": "differ"}, "clean": {"rev-vdW-DF2": 0.11, "r²SCAN+rVV10": 0.23, "optB88-vdW": 0.04, "RPBE": 0.17}}, "rise_of_the_top_from_the_clean_face_eV": {"rev-vdW-DF2": 0.11, "r²SCAN+rVV10": 0.11, "optB88-vdW": 0.11, "RPBE": 0.15, "range": "0.04 eV, 33% of their mean size (0.00 eV without RPBE)", "signs": "agree"}, "entrance": "PET-MAD pressed the molecule through the layer onto the slab and lifted it off in several ways, and DFT relaxed only the highest point of the lowest one or two, with the height of its centre held and springs that keep its bonds from stretching far, which can raise it. A point whose layer then moved by over 0.8 Å is passed over, so the easiest way in may be lower. It lay 3.6 Å from the slab, and at -0.30 eV against the free molecule in rev-vdW-DF2. So no clear barrier over the gas was seen, but the potential may hide one further in.", "rates": {"about": "By transition-state theory, at kT/h over the highest in free energy of the top and the two sides, with no tunnelling, diffusion or count of equivalent paths. Where two fragments meet, a constant is per site, and is to be multiplied by both coverages. The adsorbate's atoms vibrate harmonically on a rigid slab, with imaginary modes and those under 50 cm⁻¹ raised to that, which understates the entropy of what is loosely bound. They leave out the layer's own vibrations and the entropy of its arrangements.", "°C": [200, 300, 400], "forward": {"rev-vdW-DF2_zero_point_change_to_the_top_eV": -0.03, "rev-vdW-DF2_prefactor_over_the_top_at_300_°C_per_s": "2.4e+12", "log10_rate_constant_per_s": {"rev-vdW-DF2": [9.2, 9.8, 10.2], "r²SCAN+rVV10": [9.3, 9.9, 10.3], "optB88-vdW": [8.9, 9.6, 10.0], "RPBE": [8.6, 9.3, 9.8], "range": [0.7, 0.6, 0.5], "range_without_RPBE": [0.4, 0.3, 0.3]}}, "backward": {"rev-vdW-DF2_zero_point_change_to_the_top_eV": -0.02, "rev-vdW-DF2_prefactor_over_the_top_at_300_°C_per_s": "1.7e+12", "log10_rate_constant_per_s": {"rev-vdW-DF2": [8.7, 9.3, 9.7], "r²SCAN+rVV10": [9.6, 10.0, 10.4], "optB88-vdW": [7.8, 8.5, 9.1], "RPBE": [9.8, 10.2, 10.5], "range": [2.0, 1.7, 1.4], "range_without_RPBE": [1.8, 1.5, 1.3]}}, "from_the_gas": {"about": "Of an ideal gas that is trapped at every collision, and then either leaves or takes this step, on 15 sites a nm². It assumes a free way to where the path begins, which may be a ready hole in the layer, so the real chance may be orders of magnitude lower.", "collisions_per_site_and_s_at_10_Pa": [8000.0, 7300.0, 6700.0], "log10_chance_per_collision_if_the_way_in_is_free": {"rev-vdW-DF2": [0.0, 0.0, 0.0], "r²SCAN+rVV10": [0.0, 0.0, 0.0], "optB88-vdW": [0.0, 0.0, 0.0], "RPBE": [-2.0, -2.4, -2.7], "range": [2.0, 2.4, 2.7], "range_without_RPBE": [0.0, 0.0, 0.0]}}}, "in_rev-vdW-DF2": {"apart": {"SiH2Cl2*": "Si to 2 Mo and 2 Si; H to 1 Mo (×2)", "Cl*": "Cl to 1 Mo and 1 Si", "SiH2Cl*": "Si to 2 Mo and 2 Si; H to 1 Mo"}, "along_the_path": {"before": {"eV_against_the_top_on_the_structures_mesh": -0.28, "parting_Si2–Cl5_Å": 2.11, "bonded": "Si to 2 Mo and 2 Si; H to 1 Mo (×2)"}, "top": {"eV_against_the_top_on_the_structures_mesh": 0.0, "parting_Si2–Cl5_Å": 2.73, "bonded": "Si to 2 Mo and 2 Si; H to 1 Mo (×2); Cl to 1 Si"}, "after": {"eV_against_the_top_on_the_structures_mesh": -0.22, "parting_Si2–Cl5_Å": 3.5, "bonded": "Si to 2 Mo and 2 Si; H to 1 Mo (×2); Cl to 1 Mo and 1 Si"}}, "at_the_top": {"bonds_to_the_slab_Å": {"Si2–Si(s)": [2.47, 2.76], "Si2–Mo(s)": [2.48, 2.52], "H3–Mo(s)": [1.83], "H4–Mo(s)": [1.83], "Cl5–Si(s)": [2.23]}, "own_bonds_Å": {"Cl1–Si2": 2.04, "Si2–H3": 1.7, "Si2–H4": 1.7}, "bader_charge_e": -0.82, "bader_charges_e": {"Cl1": -0.69, "Si2": 1.53, "H3": -0.49, "H4": -0.49, "Cl5": -0.69}, "work_function_eV": {"the_layer_alone": 5.27, "with_it": 5.29}, "wavenumbers_cm-1": "82i 76 80 96 139 216 251 268 542 552 580 1079 1107 1530 1537", "to_the_nearest_spectators_Å": ["Si2–C(l) 3.74", "H4–C(l) 4.66", "H3–C(l) 4.91"], "structure_Å": "Cl1 0.00 0.00 3.44; Si2 0.58 0.17 1.48; H3 0.27 1.84 1.36; H4 1.38 -1.32 1.38; Cl5 3.05 1.00 2.26; Mo(s) 1.21 -1.27 -0.44; Mo(s) 0.37 1.76 -0.46; Si(s) -1.28 -0.48 -0.02; Si(s) 2.81 0.92 0.04; C(l) -2.91 1.52 1.56; C(l) 5.12 -4.08 1.60; C(l) -3.80 4.58 1.61"}}, "doubts": ["Some of these results are doubtful; see the notes after them."], "notes_on_the_results": {"doubts": ["In rev-vdW-DF2 1 of 6 starts of SiH2Cl2* didn't stay as they were. The lowest of those became SiHCl2* + H*, 0.28 eV above the given state, which may be short-lived.", "On PET-MAD 13 of 56 starts of SiH2Cl2* broke up, so it may split where it reaches the slab, as most of those starts put it in a ready hole in the layer. Its state is only the lowest that stayed whole.", "In rev-vdW-DF2 2 of 3 starts of SiH2Cl2* on the clean face didn't stay as they were. The lowest of those became SiHCl2* + H*, 0.31 eV above the given state, which may be short-lived."]}, "run_times": ["a search for a fragment's layers with the learned potential PET-MAD (112 atoms): 2,717 s on 16 vCPUs (AMD EPYC).", "anneals by molecular dynamics, and relaxations with a learned potential, and not DFT (80 atoms): 145 s on one shared H100.", "relaxations with a learned potential, and not DFT (80 atoms): 2 s on one shared H100.", "rev-vdW-DF2 relaxation of a slab in our DFT code, 4 runs (80 atoms): 59 to 157 s each on 16 vCPUs (AMD EPYC).", "rev-vdW-DF2 single point on a slab in our DFT code, with a search for lower electronic states, 3 runs (80 to 85 atoms): 21 to 348 s each on 16 vCPUs (AMD EPYC).", "a search for a fragment's poses with the learned potential PET-MAD (77 atoms): 263 s on 16 vCPUs (AMD EPYC).", "a search for a step's saddles with the learned potential PET-MAD, 2 runs (77 to 85 atoms): 544 to 878 s each on 16 vCPUs (AMD EPYC).", "a search for a fragment's poses among spectators with the learned potential PET-MAD (85 atoms): 666 s on 16 vCPUs (Intel Xeon).", "rev-vdW-DF2 search for a saddle and its ends in our DFT code, with the learned potential PET-MAD choosing the steps (85 atoms): 572 s on 16 vCPUs (AMD EPYC).", "r²SCAN+rVV10 single point on a slab in our DFT code, with a search for lower electronic states, 2 runs (80 to 85 atoms): 187 to 510 s each on 16 vCPUs (AMD EPYC, Intel Xeon).", "optB88-vdW single point on a slab in our DFT code, with a search for lower electronic states, 2 runs (80 to 85 atoms): 44 to 62 s each on 16 vCPUs (AMD EPYC).", "RPBE single point on a slab in our DFT code, with a search for lower electronic states, 2 runs (80 to 85 atoms): 64 to 143 s each on 16 vCPUs (AMD EPYC, Intel Xeon).", "rev-vdW-DF2 force constants of an adsorbate by finite differences in our DFT code (85 atoms): 362 s on 16 vCPUs (AMD EPYC)."]}